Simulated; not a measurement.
{"formula": "InSnF7", "space_group": "P2_1/c", "property": "Mössbauer parameters", "of": {"nucleus": "119Sn"}, "method": {"name": "r²SCAN", "program": "dft", "known_error": "In our tests its isomer shifts missed 27 measured ones by 0.12 mm/s on average, and its splittings were typically a quarter off, and too large for tin(II)."}, "notes": ["The parameters are for atoms at rest. Velocities are for the γ ray of 23.87 keV. The splitting has the sign of eQVzz, for the excited level's tabulated quadrupole moment Q of −132 mb (Stone, IAEA, INDC(NDS)-0833, 2021).", "The isomer shift is against CaSnO₃ or SnO₂, from the density at the nucleus by a straight line that is fitted to the measured shifts of 27 sites. How well it ranks similar crystals hasn't been tested.", "Spin–orbit coupling is left out, which can move the gradients at and beside In and Sn. In our tests it moved some heavy elements' by next to nothing, and Bi's in Bi₂Se₃ by over half.", "The remaining notes are on the crystal's structure and ground state.", "The gap of a halide in r²SCAN is typically 25 to 35% too narrow, by our tests."], "values": {"sites": {"Sn": {"isomer_shift_mm_per_s": -0.39, "quadrupole_splitting_mm_per_s": 0.2, "Vzz_1e21_V_per_m2": -2.32, "asymmetry": 0.56, "Vzz_axis": "at 14° to its shortest bond (to F)"}}}, "structure": {"cell": {"a": 8.558, "b": 5.397, "c": 11.665, "beta": 117}, "sites": [["In", "4e", 0.1848, 0.2394, 0.2654], ["Sn", "4e", 0.2699, 0.738, 0.043], ["F", "4e", 0.0136, 0.7449, 0.9478], ["F", "4e", 0.0337, 0.5909, 0.7325], ["F", "4e", 0.26, 0.5368, 0.182], ["F", "4e", 0.2632, 0.0775, 0.4539], ["F", "4e", 0.2796, 0.0262, 0.1497], ["F", "4e", 0.2933, 0.5543, 0.4141], ["F", "4e", 0.4737, 0.2086, 0.3647]], "relaxed_in": "r²SCAN", "starting_structure": "a guess, made by putting other elements into another crystal's structure, and relaxing or resizing it with learned potentials"}, "ground_state": {"method": "r²SCAN", "program": "dft", "energy_above_hull_meV_per_atom": 0, "magnetic_order": "none"}, "notes_on_the_results": {"notes": ["By Löwdin's projections, Sn's valence shell holds 0.69 s and 1.18 p electrons, of which the p orbital along the axis of Vzz holds 0.40 electrons, and the two across it 0.39 each on average. These counts move charge from anions to cations, so they compare only between sites with like neighbours, and to about 0.03 electron. In our tests an imbalance of under 0.2 electron followed the gradient poorly. In a few test crystals an s electron was worth about +3.6 mm/s of shift, and a p electron −0.4."]}, "run_times": {"this_property": ["r²SCAN single point with electric field gradients (36 atoms, 96 k-points): 16 s on 16 vCPUs (AMD EPYC).", "r²SCAN single point (36 atoms, 96 k-points): 27 s on 16 vCPUs (AMD EPYC).", "Together these used 11 vCPU-minutes."]}}